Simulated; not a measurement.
{"formula": "Cd4ZnTe5", "space_group": "R3m", "property": "quasiparticle band gap", "method": {"name": "G₀W₀ from r²SCAN, without phonons or spin–orbit coupling, but for the values that name the coupling", "program": "dft", "known_error": "In our tests on 16 semiconductors with heavy atoms, none an oxide, G₀W₀ from r²SCAN missed the measured band gap by 0.2 eV on average without spin–orbit coupling, and by 0.13 with it."}, "notes": ["For the gap with spin–orbit coupling, each band edge is moved as the coupling moves it in r²SCAN.", "The DFT code gives the quasiparticle levels, and our own scripts extrapolate them in plane waves and k-points and interpolate them onto a denser mesh of k-points."], "structure": {"cell": {"a": 4.543, "c": 55.94}, "sites": [["Cd", "3a", 0, 0, 0], ["Cd", "3a", 0, 0, 0.1969], ["Cd", "3a", 0, 0, 0.4015], ["Cd", "3a", 0, 0, 0.5985], ["Zn", "3a", 0, 0, 0.7997], ["Te", "3a", 0, 0, 0.1465], ["Te", "3a", 0, 0, 0.3512], ["Te", "3a", 0, 0, 0.5482], ["Te", "3a", 0, 0, 0.7526], ["Te", "3a", 0, 0, 0.9497]], "relaxed_in": "r²SCAN+rVV10", "starting_structure": "a calculated one from the Alexandria database"}, "values": {"band_gap_eV": 1.78, "gap_type": "direct", "valence_top_at": "Γ", "conduction_bottom_at": "Γ", "least_direct_gap_eV": 1.78, "numerical_error_eV": 0.06, "quasiparticle_weight_at_valence_top": 0.78, "quasiparticle_weight_at_conduction_bottom": 0.8, "gap_between_the_same_states_in_r²SCAN_eV": 1.19, "gap_between_the_same_states_with_bare_exchange_eV": 6.5, "band_gap_with_spin_orbit_eV": 1.52, "least_direct_gap_with_spin_orbit_eV": 1.52}, "measured": ["Measured on ZnCd4Te5 (alloy, F-43m): band gap 1.57 eV (300 K, optical transmission cut-on).", "Measured on Cd0.8Zn0.2Te (alloy, F-43m): optical gap 1.57 eV (300 K, transmission cut-on energy, optical transmission)."], "ground_state": {"method": "r²SCAN+rVV10", "program": "dft", "energy_above_hull_meV_per_atom": 14, "band_gap_eV": 1.15, "band_gap_with_spin_orbit_eV": 0.89, "magnetic_order": "none"}, "notes_on_the_results": {"notes": ["G₀W₀ starts from r²SCAN without rVV10, whose gap on this structure is 1.19 eV.", "On 49 k-points, with the screening and the empty bands cut off at 100 eV, G₀W₀'s gap is an unconverged 1.71 eV. Extrapolating the mesh, from 25 and 49 points, changes that by +0.03 eV. Extrapolating the basis, by runs with harder PAW files and cutoffs of up to 260 eV on a coarser mesh, and by a remainder that is fitted to higher cutoffs in small cells, changes it by +0.04 eV. The numerical error is about ±0.06 eV, mostly from the basis."]}, "run_times": {"this_property": ["G₀W₀@r²SCAN quasiparticle energies with their ground state, 3 runs (10 atoms): from 40 s (25 k-points, 843 bands, 100 eV screening cutoff) to 2.8 min (49 k-points, 843 bands, 100 eV screening cutoff) on 16 vCPUs, summing to 4.3 min.", "G₀W₀@r²SCAN quasiparticle energies with their ground state, 3 runs (10 atoms, 4 k-points): from 17 s (843 bands, 100 eV screening cutoff) to 88 s (1,694 bands, 165 eV screening cutoff) on 4 vCPUs (Intel Xeon), summing to 2.2 min.", "r²SCAN+rVV10 single point with band energies (10 atoms, 25 k-points, bands at 11 k-points): 15 s on 4 vCPUs (Intel Xeon Platinum 8259CL).", "r²SCAN single point, 2 runs (10 atoms): 5 s (25 k-points) and 25 s (128 k-points) on 4 vCPUs.", "r²SCAN single point with band energies (10 atoms, 25 k-points, bands at 35 k-points): 5 s on 16 vCPUs (AMD EPYC).", "r²SCAN single point with band energies (10 atoms, 25 k-points, bands at 7 k-points): 12 s on 4 vCPUs (Intel Xeon 6975P-C).", "r²SCAN+SOC single point with band energies (10 atoms, 25 k-points, with a search for the band edges over many further k-points): 3 s on one H100 GPU.", "Together these used 83 vCPU-minutes and 3 s of an H100."]}}